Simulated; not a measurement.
{"material": "amorphous Zn₅₇In₄₃ oxide", "family": "amorphous oxide semiconductors", "design": {"base": "In", "second": "Zn", "second_percent": 57, "third": null, "third_percent": 0, "fourth": null, "fourth_percent": 0}, "nominal_atomic_percent": {"In": 19.41, "O": 54.85, "Zn": 25.73}, "method": "One cell of this glass, which learned potentials quenched from the melt and DFT then relaxed. One cell's values scatter about the glass's. Springs kept the hot anions from pairing. So fast a quench leaves more disorder than a real glass has, and the composition may really crystallise or unmix. VASP then calculated the cells in r²SCAN+rVV10 at one k-point, without spin. A cell counts as relaxed if no force is over 0.15 eV/Å. A learned potential proposes how the ions follow a strain or a field, and directions in which it slides are pinned. That can leave one cell's modulus a fifth too high. The moduli are Voigt's averages, an upper bound. Neighbours are counted within 1.32 times the cation's usual distance to its three nearest anions, and their means are over the cations. The mean bond length averages each kind of bond's median. The formation energy is from the elements' crystals and molecules, whose runs had their own cutoff and k-meshes, with no correction. The electrons' responses are plain r²SCAN's. ε∞ is from our DFT code, by perturbation theory on a 3×3×3 mesh, with the cells as VASP had relaxed them. The ions' part of κ is VASP's, with Born charges from a finite field at one k-point. The spectrum is VASP's, of independent electrons on a 3×3×3 mesh, with the empty bands raised by HSE06's shift. Tauc's line is fitted where α is 30,000 to 200,000 per cm, and no gap is given where it ends well below the cells' lowest transitions. The index is at 633 nm, from our DFT code's ε∞, with that spectrum's dispersion.", "check_against_measurements": {"summary": "Against measurements on dense films and bulk glasses of oxides and oxynitrides, this method's mean error, and its root-mean-square error in a change, were: density 1% low and 5% (45 cases); Young's modulus 18% low and 21% (29 cases); index 1% high and 3% (34 cases); dielectric constant κ 3% low and 37% (76 cases); Tauc gap 13% low and 23% (31 cases, and 1 with no value). Over amorphous materials of all sorts, they were 1% high and 2% for 50 bond lengths, and 1% high and 13% for 53 coordination numbers. No formation energy or thermal conductivity was compared. Those cases had ε∞ from VASP's finite field at one k-point, so the index and κ with our DFT code's ε∞ haven't been compared with measurements.", "properties": {"density": {"bar": "met", "least_change_taken_as_resolved": "12%"}, "Young's modulus": {"bar": "missed, with an error in a change of 21% (23% among films), against a bar of 11% and 64% for predicting no change", "least_change_taken_as_resolved": "26%"}, "refractive index": {"bar": "missed, with an error in a change of 4.1% among films, against a bar of 3.5% and 19% for predicting no change", "least_change_taken_as_resolved": "7%"}, "dielectric constant κ": {"bar": "missed, with an error in a change of 37% (45% among films), against a bar of 15% and 90% for predicting no change", "least_change_taken_as_resolved": "57%"}, "mean bond length": {"bar": "missed, with an error in a change of 2.7% among films, against a bar of 2% and 22% for predicting no change", "least_change_taken_as_resolved": "4%"}, "mean coordination number": {"bar": "missed, with an error in a change of 13% (15% among films), against a bar of 10% and 69% for predicting no change", "least_change_taken_as_resolved": "17%"}}}, "atoms_in_the_cell": {"In": 20, "O": 56, "Zn": 26}, "density_g_per_cm3": 6.142, "youngs_modulus_gpa": 99.978, "mean_coordination": 4.739, "mean_bond_length_angstrom": 2.076, "formation_energy_ev_per_atom": -1.637, "static_dielectric_constant": 15.802, "refractive_index": 2.233, "bulk_modulus_gpa": 107.208, "shear_modulus_gpa": 37.178, "electronic_dielectric_constant": 4.489, "hse06_gap_between_levels_at_gamma_ev": 1.972, "failures": [], "structure_from_the_learned_potential": {"cubic_cell_side_angstrom": 11.018, "positions_angstrom": {"In": [[5.29, 1.247, 8.722], [9.093, 3.66, 5.077], [10.102, 10.161, 9.849], [1.88, 0.223, 7.404], [5.281, 3.368, 5.232], [1.881, 3.767, 5.088], [7.799, 1.278, 10.573], [0.012, 5.467, 7.158], [9.598, 6.679, 3.949], [10.186, 10.72, 4.788], [7.304, 9.309, 7.487], [2.465, 2.21, 10.647], [3.801, 7.093, 0.163], [3.187, 6.547, 3.747], [9.222, 8.791, 1.624], [5.344, 0.793, 2.024], [7.816, 1.182, 6.572], [5.431, 3.813, 10.948], [10.584, 2.323, 7.811], [4.819, 0.198, 5.271]], "O": [[4.03, 2.861, 9.438], [8.289, 10.309, 5.906], [6.278, 8.365, 9.112], [1.806, 5.905, 5.246], [4.378, 7.148, 7.34], [5.59, 8.088, 0.979], [0.976, 3.573, 0.24], [8.622, 2.984, 7.189], [10.743, 7.512, 2.557], [8.721, 3.456, 10.933], [5.768, 1.715, 6.5], [10.286, 4.427, 8.818], [9.519, 4.376, 3.073], [4.766, 1.882, 3.808], [4.285, 4.698, 3.746], [9.808, 1.218, 9.577], [3.67, 10.997, 8.511], [10.985, 9.382, 0.561], [8.537, 7.293, 0.27], [0.726, 9.778, 8.523], [5.965, 10.287, 3.71], [7.202, 1.809, 1.613], [10.887, 0.544, 6.612], [1.728, 3.282, 3.157], [0.945, 7.378, 7.362], [10.407, 8.537, 5.292], [0.709, 10.665, 3.42], [6.505, 4.904, 1.629], [3.349, 8.714, 9.964], [5.17, 7.291, 3.867], [8.842, 10.182, 3.143], [7.199, 0.275, 8.476], [8.775, 1.669, 4.596], [1.87, 5.009, 8.208], [3.723, 10.322, 2.173], [2.872, 8.471, 4.687], [9.135, 8.71, 8.528], [5.386, 0.094, 10.925], [4.172, 2.553, 1.061], [4.82, 5.634, 10.188], [1.435, 6.766, 10.488], [8.265, 10.254, 0.074], [2.711, 7.158, 1.873], [5.313, 9.696, 6.633], [9.43, 5.719, 5.775], [1.526, 2.037, 8.511], [2.778, 0.283, 5.502], [10.286, 1.615, 1.697], [3.52, 3.592, 6.27], [7.476, 5.763, 8.384], [0.083, 3.572, 6.053], [7.159, 7.795, 5.945], [1.858, 0.394, 0.202], [6.965, 4.614, 5.046], [6.634, 2.76, 9.587], [7.883, 7.484, 3.071]], "Zn": [[4.982, 8.873, 2.683], [0.575, 0.061, 1.592], [4.406, 9.143, 8.332], [5.633, 6.47, 8.659], [5.143, 7.967, 5.697], [3.581, 3.178, 2.734], [10.4, 2.519, 10.928], [0.055, 3.309, 2.32], [2.491, 10.235, 3.807], [8.635, 1.048, 2.689], [6.458, 9.431, 10.77], [2.74, 6.313, 7.103], [8.245, 7.226, 9.461], [8.273, 4.039, 9.049], [7.512, 9.15, 4.327], [0.917, 7.564, 1.138], [0.833, 5.028, 9.963], [1.186, 7.987, 5.29], [8.145, 3.827, 1.699], [7.557, 6.002, 6.428], [6.124, 5.62, 3.488], [2.88, 3.409, 8.03], [3.459, 10.348, 0.089], [7.028, 6.774, 1.294], [1.562, 8.178, 9.2], [10.515, 8.834, 7.196]]}}, "structure_relaxed_by_dft": {"cubic_cell_side_angstrom": 10.977, "positions_angstrom": {"In": [[5.268, 1.242, 8.682], [9.064, 3.64, 5.061], [10.065, 10.128, 9.817], [1.866, 0.221, 7.384], [5.283, 3.372, 5.203], [1.886, 3.706, 5.092], [7.764, 1.271, 10.538], [0.023, 5.445, 7.126], [9.569, 6.624, 3.925], [10.127, 10.673, 4.769], [7.279, 9.268, 7.455], [2.454, 2.203, 10.615], [3.772, 7.043, 0.149], [3.179, 6.506, 3.746], [9.184, 8.736, 1.608], [5.309, 0.788, 2.016], [7.783, 1.176, 6.55], [5.432, 3.785, 10.921], [10.537, 2.318, 7.792], [4.801, 0.211, 5.246]], "O": [[4.024, 2.846, 9.417], [8.25, 10.265, 5.877], [6.265, 8.323, 9.076], [1.773, 5.864, 5.223], [4.361, 7.129, 7.31], [5.563, 8.049, 0.954], [0.979, 3.57, 0.273], [8.584, 2.975, 7.159], [10.71, 7.486, 2.555], [8.676, 3.44, 10.898], [5.741, 1.726, 6.487], [10.244, 4.416, 8.788], [9.492, 4.378, 3.067], [4.755, 1.879, 3.798], [4.3, 4.69, 3.73], [9.761, 1.216, 9.538], [3.643, 10.957, 8.494], [10.952, 9.342, 0.562], [8.543, 7.225, 0.264], [0.722, 9.751, 8.498], [5.937, 10.251, 3.68], [7.154, 1.809, 1.604], [10.833, 0.54, 6.591], [1.727, 3.311, 3.147], [0.94, 7.355, 7.337], [10.358, 8.502, 5.259], [0.701, 10.673, 3.425], [6.472, 4.876, 1.616], [3.339, 8.667, 9.916], [5.146, 7.277, 3.846], [8.8, 10.116, 3.12], [7.175, 0.262, 8.45], [8.72, 1.661, 4.569], [1.86, 4.991, 8.185], [3.686, 10.289, 2.151], [2.873, 8.44, 4.698], [9.102, 8.683, 8.499], [5.374, 0.109, 10.875], [4.158, 2.527, 1.058], [4.808, 5.592, 10.154], [1.462, 6.736, 10.467], [8.236, 10.204, 0.09], [2.727, 7.157, 1.884], [5.295, 9.677, 6.608], [9.409, 5.693, 5.759], [1.518, 2.035, 8.491], [2.76, 0.32, 5.489], [10.231, 1.619, 1.686], [3.542, 3.652, 6.261], [7.442, 5.729, 8.353], [0.084, 3.535, 6.037], [7.122, 7.762, 5.919], [1.833, 0.39, 0.191], [6.973, 4.596, 5.021], [6.611, 2.747, 9.533], [7.828, 7.39, 3.058]], "Zn": [[4.932, 8.831, 2.652], [0.563, 0.068, 1.588], [4.381, 9.106, 8.294], [5.61, 6.44, 8.631], [5.094, 7.96, 5.66], [3.577, 3.191, 2.713], [10.365, 2.522, 10.874], [0.062, 3.32, 2.294], [2.475, 10.191, 3.792], [8.582, 1.025, 2.67], [6.426, 9.401, 10.722], [2.746, 6.261, 7.061], [8.221, 7.194, 9.417], [8.23, 4.016, 9.014], [7.464, 9.086, 4.298], [0.944, 7.587, 1.145], [0.817, 5.018, 9.94], [1.18, 7.939, 5.29], [8.116, 3.805, 1.71], [7.54, 5.979, 6.407], [6.167, 5.657, 3.482], [2.887, 3.399, 8.01], [3.435, 10.299, 0.063], [6.991, 6.73, 1.237], [1.549, 8.141, 9.16], [10.473, 8.816, 7.16]]}}, "run_times": ["r²SCAN response to a field in our DFT code, 4 runs (102 to 104 atoms): 32 to 34 s each on one H100."]}